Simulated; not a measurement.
{"series": "Loss of NiPr2 from M(NiPr2)3 as a radical, in the gas", "what_changes": "the central atom, M", "about": "These values are gathered from the members' own records, and the series may have further members that aren't given here. A pair of members is compared in the methods that have both. The methods disagree on it if two put it in opposite orders, each by more than any stated margin, and it's otherwise too close to tell if one is within that margin. Signs are counted likewise. A percentage is null where the mean size is within the margin. Agreement between methods doesn't show that they're right.", "quantities": [{"quantity": "the reaction's enthalpy at 298 K, in kJ/mol", "methods_and_checks": [{"for": ["Sc(NiPr2)3", "Y(NiPr2)3", "La(NiPr2)3"], "about": "Single points, in Gaussian bases, on PBE0-D3(BJ) structures, with shared vibrational and spin–orbit terms. CCSD(T) is in a triple-zeta basis, with MP2's correction to quadruple zeta. A member may never have been made. The check that follows covers only the members that are marked as within it. On 30 measured transition metals' bond enthalpies (nearly all to F, Cl or methyl, and none of them to Zr or Hf), ωB97M-V is off by a mean of 18 kJ/mol (4.8%), and passes the marks that were set beforehand."}, {"for": ["B(NiPr2)3", "Al(NiPr2)3", "Ga(NiPr2)3", "In(NiPr2)3", "P(NiPr2)3", "As(NiPr2)3", "Sb(NiPr2)3", "Bi(NiPr2)3"], "about": "Single points, in Gaussian bases, on PBE0-D3(BJ) structures, with shared vibrational and spin–orbit terms. CCSD(T) is in a triple-zeta basis, with MP2's correction to quadruple zeta. A member may never have been made. The check that follows covers only the members that are marked as within it. On 36 measured main-group bond enthalpies (nearly all to H, halogens or alkyls, and none of them to Ga or In), ωB97M-V is off by a mean of 10 kJ/mol (3.1%), and passes the marks that were set beforehand."}], "members": [{"member": "Sc(NiPr2)3", "ωB97M-V": 380.8, "PBE0-D3(BJ)": 363.0, "r²SCAN-D4": 350.7, "ωB97M(2)": 383.5}, {"member": "Y(NiPr2)3", "ωB97M-V": 383.1, "PBE0-D3(BJ)": 359.2, "r²SCAN-D4": 346.3, "ωB97M(2)": 373.7}, {"member": "La(NiPr2)3", "ωB97M-V": 365.4, "PBE0-D3(BJ)": 339.4, "r²SCAN-D4": 328.0, "ωB97M(2)": 352.0}, {"member": "B(NiPr2)3", "ωB97M-V": 407.6, "PBE0-D3(BJ)": 373.8, "r²SCAN-D4": 349.9, "ωB97M(2)": 400.6}, {"member": "Al(NiPr2)3", "ωB97M-V": 381.2, "PBE0-D3(BJ)": 342.8, "r²SCAN-D4": 326.3, "ωB97M(2)": 368.3}, {"member": "Ga(NiPr2)3", "ωB97M-V": 293.6, "PBE0-D3(BJ)": 271.8, "r²SCAN-D4": 250.3, "ωB97M(2)": 295.0}, {"member": "In(NiPr2)3", "ωB97M-V": 231.5, "PBE0-D3(BJ)": 203.6, "r²SCAN-D4": 178.3, "ωB97M(2)": 229.5}, {"member": "P(NiPr2)3", "ωB97M-V": 254.1, "PBE0-D3(BJ)": 229.7, "r²SCAN-D4": 203.3, "ωB97M(2)": 248.3}, {"member": "As(NiPr2)3", "ωB97M-V": 209.2, "PBE0-D3(BJ)": 190.0, "r²SCAN-D4": 166.6, "ωB97M(2)": 209.7}, {"member": "Sb(NiPr2)3", "ωB97M-V": 203.0, "PBE0-D3(BJ)": 187.8, "r²SCAN-D4": 168.2, "ωB97M(2)": 205.8}, {"member": "Bi(NiPr2)3", "ωB97M-V": 159.5, "PBE0-D3(BJ)": 150.1, "r²SCAN-D4": 131.7, "ωB97M(2)": 164.3}], "agreement": {"margin": 4.0, "all methods": {"on_each_member's_sign": {"agree": 11, "disagree": 0}, "on_each_pair's_order": {"agree": 48, "disagree": 0, "too_close_to_tell": 7}}, "PBE0-D3(BJ) against ωB97M-V": {"on_each_member's_sign": {"agree": 11, "disagree": 0}, "on_each_pair's_order": {"agree": 50, "disagree": 0, "too_close_to_tell": 5}, "mean_difference": -23.4, "mean_absolute_difference_as_percent_of_the_mean_size": 7.9, "mean_absolute_difference_in_changes_between_members_as_percent_of_their_mean_size": 9.2}, "r²SCAN-D4 against ωB97M-V": {"on_each_member's_sign": {"agree": 11, "disagree": 0}, "on_each_pair's_order": {"agree": 48, "disagree": 0, "too_close_to_tell": 7}, "mean_difference": -42.7, "mean_absolute_difference_as_percent_of_the_mean_size": 14.4, "mean_absolute_difference_in_changes_between_members_as_percent_of_their_mean_size": 11.7}, "ωB97M(2) against ωB97M-V": {"on_each_member's_sign": {"agree": 11, "disagree": 0}, "on_each_pair's_order": {"agree": 51, "disagree": 0, "too_close_to_tell": 4}, "mean_difference": -3.48, "mean_absolute_difference_as_percent_of_the_mean_size": 1.9, "mean_absolute_difference_in_changes_between_members_as_percent_of_their_mean_size": 7.4}}}, {"quantity": "the length of the bond that breaks, in Å", "methods_and_checks": ["Relaxed in PBE0-D3(BJ), in the DFT code. On 33 measured gas-phase bond lengths, PBE0-D3(BJ) is off by a mean of 0.009 Å (0.5%), and passes the marks that were set beforehand."], "members": [{"member": "Sc(NiPr2)3", "PBE0-D3(BJ)": 2.035}, {"member": "Y(NiPr2)3", "PBE0-D3(BJ)": 2.19}, {"member": "La(NiPr2)3", "PBE0-D3(BJ)": 2.326}, {"member": "B(NiPr2)3", "PBE0-D3(BJ)": 1.448}, {"member": "Al(NiPr2)3", "PBE0-D3(BJ)": 1.805}, {"member": "Ga(NiPr2)3", "PBE0-D3(BJ)": 1.848}, {"member": "In(NiPr2)3", "PBE0-D3(BJ)": 2.063}, {"member": "P(NiPr2)3", "PBE0-D3(BJ)": 1.71}, {"member": "As(NiPr2)3", "PBE0-D3(BJ)": 1.854}, {"member": "Sb(NiPr2)3", "PBE0-D3(BJ)": 2.041}, {"member": "Bi(NiPr2)3", "PBE0-D3(BJ)": 2.154}]}]}